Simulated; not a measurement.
{"formula": "Mo3Ga", "space_group": "Pm-3n", "property": "surface energy and work function", "of": {"face": "(1 0 0)", "termination": "half a plane of Mo, with Mo2Ga at 1.23 Å beneath it as cut"}, "method": {"name": "r²SCAN on a slab", "program": "dft", "known_error": "In our r²SCAN tests, work functions were 0.2 eV too low on average and up to 0.7 (37 faces of 16 crystals), and five elements' mean surface energies within 21% of measurement; compounds' are untested."}, "notes": ["The surface stress is rough: in our test on one face of a metal, it went from 0.8 to 1.9 N/m with the mesh and the thickness.", "The cut leaves half of one plane on each side, and a face that ends in a whole plane can have very different values.", "The cut breaks 36.9 Mo–Mo (2.47 to 3.02 Å) and 24.6 Mo–Ga (2.76 Å) bonds per nm², for the two new faces together.", "The slab is bare and stoichiometric. A learned potential (PET-OMat) chose its cut and starting positions, from which r²SCAN relaxed it. A reconstruction may have been missed, and no other thickness was tried."], "structure": {"cell": {"a": 4.939}, "sites": [["Mo", "6c", 0.25, 0, 0.5], ["Ga", "2a", 0, 0, 0]], "relaxed_in": "r²SCAN", "starting_structure": "a measured one from the Crystallography Open Database", "slab": {"atoms": 48, "thickness_A": 14.8, "surface_cell": {"a": 6.98, "b": 6.98, "gamma": 90.0}}}, "values": {"surface_energy_J_per_m2": 2.79, "work_function_eV": 4.33, "tensile_surface_stress_averaged_over_directions_N_per_m": 2.5, "outer_atoms_move_out_from_slab_middle_A": {"Mo": -0.19}}, "ground_state": {"method": "r²SCAN", "program": "dft", "energy_above_hull_meV_per_atom": 0, "magnetic_order": "none"}, "notes_on_the_results": {"notes": ["Another cut of this face gives 2.84 J/m², as the mean of its two sides."]}, "run_times": {"this_property": ["The learned potential PET-OMat, first guess at the structure, which DFT may not use (8 atoms): 7 s on 4 vCPUs (Intel Xeon).", "The learned potential PET-OMat, screening and relaxations of candidate slabs, 3 runs (at most 112 atoms): from 29 s (1 face) to 86 s (8 faces) on 16 vCPUs (Intel Xeon), summing to 2.8 min.", "r²SCAN relaxation in a fixed cell, 5 runs (cell with vacuum): from 35 s (24 atoms, 48 k-points, 5 steps) to 92 s (48 atoms, 30 k-points, 7 steps) on 16 vCPUs (AMD EPYC), summing to 4.9 min.", "r²SCAN single point, 6 runs: from 17 s (16 atoms, 896 k-points) to 53 s (48 atoms, 56 k-points, cell with vacuum) on 16 vCPUs (AMD EPYC), summing to 3.6 min.", "r²SCAN single point, 3 runs (8 atoms): from 28 s (1,694 k-points) to 1.9 min (1,848 k-points) on 4 vCPUs (AMD EPYC), summing to 3.3 min.", "Together these used 3.2 vCPU-hours.", "These runs were for 5 cuts of its faces together."]}}